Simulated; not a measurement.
{"formula": "K3SmSi2O7", "space_group": "P6_3/mcm", "property": "relaxed structure and formation energy", "method": {"name": "r²SCAN", "program": "our DFT code", "known_error": "On compounds of trivalent lanthanides with 4f in the core in our tests, it missed measured volumes by 1.5% and five formation enthalpies by 0.1 eV per atom on average. Its competing phases and elements may have used any of our builds. Put on one zero, their energies agreed within 0.13 meV per atom in nine of ten, but about one magnetic run in fifty ended in another state."}, "notes": ["A learned potential took the relaxation's first steps, and DFT finished it. No distortion of lower symmetry was looked for, except any that an order of spins or orbitals brings, so the crystal may be unstable against one.", "The hull is built from a list of measured and predicted phases of these elements, in the same method. Most of those were relaxed by a learned potential and then loosely by DFT, which in a few left the potential's cell as it was.", "A label such as K1 counts that element's sites, in the structure's order.", "Sm is calculated as trivalent, with its 4f electrons held in the core, so their moment and levels are left out. Its PAW file is pslibrary's, regenerated with an added f projector that was set by agreement with VASP.", "Holding 4f in the core leaves false steps in formation energy from one lanthanide to the next. In our tests against measurement, and relative to La₂O₃, the sesquioxides in plain r²SCAN are bound too weakly by 0.4 eV for each Pr, 0.25 for Nd and 0.1 for Sm, and too strongly by up to 0.1 for Tb to Er and 0.2 for Tm. Gd's and Lu's, with 4f in the valence, are 0.15 and 0.2 too weak on that scale. The steps are smaller in alloys. The energy above the hull mostly cancels these steps. A frozen 4f shell overstates the lanthanides' contraction. In our r²SCAN tests against measured cells, insulators' volumes were typically 2% too large with Pr or Nd and 1 to 2% too small with Dy to Tm, against 0.5% too large with Y, La or Lu. Sm's empty 4f level may really lie below the conduction band, and narrow the gap.", "The gap in r²SCAN is usually too narrow, unless a real 4f level lies inside it."], "caution": "Some of these results are doubtful; see the notes after them.", "structure": {"cell": {"a": 9.992, "c": 14.511}, "sites": [["K", "2b", 0, 0, 0], ["K", "4c", "1/3", "2/3", 0.25], ["K", "12k", 0.3309, 0, 0.0888], ["Sm", "2a", 0, 0, 0.25], ["Sm", "4d", "1/3", "2/3", 0], ["Si", "12k", 0.3406, 0, 0.6435], ["O", "6g", 0.5969, 0, 0.25], ["O", "12k", 0.1783, 0, 0.6455], ["O", "24l", 0.1536, 0.4751, 0.5936]], "relaxed_in": "r²SCAN", "before_relaxation": {"source": "a calculated one from the Materials Project", "space_group": "P6_3/mcm", "cell": {"a": 10.079, "c": 14.64}, "sites": [["K", "2b", 0, 0, 0], ["K", "4c", "1/3", "2/3", 0.25], ["K", "12k", 0.3309, 0, 0.0906], ["Sm", "2a", 0, 0, 0.25], ["Sm", "4d", "1/3", "2/3", 0], ["Si", "12k", 0.3405, 0, 0.6433], ["O", "6g", 0.5967, 0, 0.25], ["O", "12k", 0.178, 0, 0.6456], ["O", "24l", 0.154, 0.4757, 0.5935]]}}, "values": {"formation_energy_eV_per_atom": -2.915, "energy_above_hull_meV_per_atom": 0, "band_gap_eV": 4.17, "gap_is_direct": true, "least_direct_gap_eV": 4.17, "density_g_per_cm3": 3.46, "volume_Å3_per_atom": 16.08, "magnetic_order_without_4f_moments": "none", "dimensions_of_bonding": 3, "is_polar": false, "nearest_neighbours_Å": {"Si–O": 1.62, "Sm–O": 2.3, "K–O": 2.76}, "neighbours": {"K1": "6 O at 2.76 Å", "K2": "9 O (6 at 2.93 and 3 at 3.04 Å)", "K3": "9 O (8 at 2.79 to 3.04 and 1 at 3.54 Å), 4 Si (1 at 3.37, 1 at 3.38 and 2 at 3.45 Å) and 1 K at 3.55 Å [1 more O at 3.73 Å]", "Sm1": "6 O at 2.34 Å [SmO₆ trigonal prism]", "Sm2": "6 O at 2.30 Å [SmO₆ octahedron, angles 88 to 95°]", "Si": "4 O (3 at 1.62 and 1 at 1.67 Å) [SiO₄ tetrahedron]", "O1": "2 Si at 1.67 Å (136° apart) and 4 K (2 at 3.04 and 2 at 3.54 Å)", "O2": "1 Si at 1.62 Å, 1 Sm at 2.34 Å and 3 K (1 at 2.76 and 2 at 2.98 Å)", "O3": "1 Si at 1.62 Å, 1 Sm at 2.30 Å and 4 K at 2.79 to 3.04 Å"}, "shortest_distances_of_other_pairs_Å": {"Si–Si": 3.09, "K–Sm": 3.58, "Sm–Si": 3.74}, "lowest_mixture_of_other_formulas": [{"formula": "K2SiO3", "space_group": "Cmce", "share_of_atoms": 0.692, "formation_energy_eV_per_atom": -2.538, "structure_is_by_analogy": true}, {"formula": "Sm2SiO5", "space_group": "P2_1/c", "share_of_atoms": 0.308, "formation_energy_eV_per_atom": -3.604, "structure_is_from": "the Materials Project"}], "energy_above_that_mixture_meV_per_atom": -49}, "notes_on_the_results": {"notes": ["Through its 6 O, each Sm shares corners with 6 Si. Through its 4 O, Si shares corners with 3 Sm and 1 Si (Si–O–Si 136°). That count leaves out K.", "The formation energy is relative to bcc K, rhombohedral Sm, diamond Si and O₂ molecules.", "The K₂SiO₃ in the mixture lies 5 meV per atom below a measured form, which is in space group P2_1/c (COD 1530995).", "Learned potentials relaxed some other structures of this formula and put them higher, and DFT didn't calculate them, so one may still be lower. The nearest is in space group P6_3/mmc, and is estimated to lie about 10 meV per atom higher.", "The relaxed crystal is itself among the listed phases, one from the Materials Project, and the Materials Project or the COD lists a sample in its space group.", "No moments survive from a start with parallel spins.", "The band gap is direct, at Γ."]}, "run_times": {"relaxation_and_ground_state": ["The learned potential PET-OMat, first guess at the structure, which DFT may not use (78 atoms): 16 s on 4 vCPUs (AMD EPYC).", "Our DFT code, r²SCAN single point, 2 runs (78 atoms): 19 s (48 k-points) and 29 s (18 k-points, spin-polarised) on 16 vCPUs (AMD EPYC).", "Our DFT code, r²SCAN relaxation (78 atoms, 18 k-points, 5 steps): 34 s on 16 vCPUs (AMD EPYC).", "Our DFT code, r²SCAN single point with band energies, 2 runs (78 atoms, 18 k-points): 19 s (bands at 3 k-points) and 53 s (bands at 34 k-points) on 16 vCPUs (AMD EPYC).", "Together these used 42 vCPU-minutes."]}}